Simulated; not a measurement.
{"material": "amorphous Al₀.₆Mg₀.₄O₁.₃ on GaN", "family": "amorphous insulators on GaN and silicon carbide", "design": {"channel": "GaN", "host": "Al", "guest": "Mg", "share": 0.4, "nitrogen": 0}, "what": "one cell of amorphous Al₀.₆Mg₀.₄O₁.₃", "formula": "Al34Mg23O74", "method": "Quenched from the melt with the learned potential PET-MAD, which also gave the vibrations, and relaxed with its cell in r²SCAN (our DFT code). The gap with vibrations is from one snapshot, so its difference from the gap at rest is noisy. A gap is at Γ. It passes over one filled level for every 20 anions, and up to as many empty ones that are spread over fewer than ten atoms. The optical permittivity is from r²SCAN in VASP.", "check_against_measurements": {"summary": "Barriers for holes were compared with 18 photoemission values from three groups, mostly of simple oxides on GaN. A change of insulator within one group's values was 0.63 eV off, against 1.03 eV for predicting no change, but among the metal oxides alone it was hardly better than predicting no change. Barriers for electrons failed the same check (1.6 eV off, no better than no change), and oxynitrides, the interface's own dipole and the other properties are unchecked.", "properties": {"barrier for holes": {"bar": "missed, with an error in a change of 0.63 eV, where 0.5 was allowed and predicting no change gives 1.03", "least_change_taken_as_resolved": "0.65 eV"}}, "failed": {"barrier for electrons": "an error in a change of 1.63 eV, against a bar of 0.50 and 1.60 for predicting no change"}}, "known_limit": "Against 12 measured cases on GaN and SiC, ten of this method's conduction edges were within about 0.8 eV, as often high as low. MgO's was about 3 eV too low, and that of an oxide of Al and Ti 1.5 eV too high. So a change in the barrier for electrons between insulators was no better than predicting none.", "caveats": ["By our own rule, a cell is partly crystallised if its cations' strongest Bragg peak is over half a perfect crystal's. Glassy ones have 0.15 to 0.4 of it, and some lie between.", "The hybrid's gaps of these glasses can miss those of real films by about 2 eV either way. Silica's is 9.9 eV against a measured 8.9 (Afanas'ev and Stesmans, 2000), and MgO's barriers on GaN are 2.3 eV for holes and 0.1 for electrons, against a measured 1.2 and 2.8 (Supardan and colleagues, 2019)."], "quench_ps": 13.8, "partly_crystallised": false, "density_g_cm3": 2.929, "optical_permittivity_zz": 2.711, "gap_ev": {"r2scan": 4.149, "hse06": 5.184, "dielectric_dependent_pbe0": 7.086, "dielectric_dependent_pbe0_with_vibrations": 6.652}, "cations": {"Al": {"anions_around": 4.382, "median_bond_angstrom": 1.789}, "Mg": {"anions_around": 4.522, "median_bond_angstrom": 2.024}}, "largest_force_left_ev_angstrom": 0.029, "structure_from_learned_potential": {"lattice_angstrom": [[11.455, 0.0, 0.0], [0.0, 11.455, 0.0], [0.0, 0.0, 11.455]], "sites_fractional": [["O", 0.0545, 0.611, 0.7807], ["Al", 0.5605, 0.9558, 0.2403], ["Al", 0.4468, 0.5834, 0.8496], ["Mg", 0.7124, 0.8988, 0.0299], ["O", 0.6917, 0.6199, 0.3168], ["O", 0.2805, 0.0381, 0.0283], ["O", 0.3579, 0.1492, 0.6651], ["O", 0.2018, 0.8318, 0.2693], ["Al", 0.756, 0.095, 0.5967], ["O", 0.1313, 0.4085, 0.875], ["Al", 0.7781, 0.1074, 0.1449], ["O", 0.5394, 0.7763, 0.7287], ["O", 0.3371, 0.49, 0.4618], ["Mg", 0.7849, 0.7338, 0.2283], ["O", 0.043, 0.152, 0.4753], ["O", 0.9124, 0.4677, 0.6937], ["O", 0.1591, 0.6917, 0.0837], ["Mg", 0.9063, 0.6986, 0.81], ["Al", 0.6732, 0.4685, 0.2781], ["O", 0.2967, 0.6339, 0.8831], ["O", 0.2191, 0.6861, 0.624], ["O", 0.9915, 0.3886, 0.4799], ["Mg", 0.6689, 0.1536, 0.9036], ["O", 0.7973, 0.5783, 0.9094], ["O", 0.1323, 0.0342, 0.645], ["Al", 0.1889, 0.6811, 0.7709], ["O", 0.707, 0.3682, 0.7558], ["O", 0.5669, 0.1069, 0.2748], ["Al", 0.0174, 0.9981, 0.5299], ["Al", 0.6482, 0.7336, 0.4095], ["Al", 0.0843, 0.7852, 0.1846], ["Mg", 0.0862, 0.9423, 0.7786], ["O", 0.5395, 0.2243, 0.7791], ["Mg", 0.5287, 0.2062, 0.1304], ["Mg", 0.446, 0.5274, 0.1377], ["O", 0.5518, 0.93, 0.086], ["Al", 0.6204, 0.1915, 0.4003], ["Al", 0.9665, 0.5587, 0.2965], ["O", 0.4553, 0.3761, 0.6427], ["Al", 0.2502, 0.7532, 0.9712], ["O", 0.7498, 0.4552, 0.527], ["O", 0.2152, 0.3115, 0.3658], ["Al", 0.6834, 0.597, 0.0143], ["Al", 0.4825, 0.2286, 0.6064], ["Mg", 0.3979, 0.1114, 0.3315], ["O", 0.5111, 0.4703, 0.2888], ["O", 0.3229, 0.8923, 0.6006], ["Mg", 0.2313, 0.9799, 0.1795], ["O", 0.2872, 0.2152, 0.8672], ["Al", 0.1619, 0.5443, 0.1436], ["O", 0.9573, 0.7133, 0.2432], ["O", 0.6796, 0.4775, 0.1139], ["O", 0.6942, 0.2163, 0.0734], ["Al", 0.991, 0.2625, 0.5693], ["O", 0.8561, 0.4535, 0.2636], ["Al", 0.8927, 0.5032, 0.5404], ["Mg", 0.1637, 0.4565, 0.439], ["Al", 0.3437, 0.4844, 0.6142], ["Al", 0.7343, 0.331, 0.609], ["Al", 0.1693, 0.1696, 0.3904], ["O", 0.7233, 0.075, 0.4419], ["Mg", 0.942, 0.1978, 0.8362], ["O", 0.7985, 0.1197, 0.7875], ["O", 0.4368, 0.4277, 0.8795], ["O", 0.6887, 0.9182, 0.8665], ["O", 0.0475, 0.9222, 0.1254], ["O", 0.122, 0.5453, 0.2944], ["O", 0.7042, 0.7358, 0.0812], ["O", 0.1481, 0.2616, 0.0458], ["Al", 0.8047, 0.9634, 0.7652], ["Mg", 0.806, 0.3592, 0.0897], ["O", 0.8865, 0.9959, 0.6178], ["O", 0.5626, 0.8321, 0.3302], ["Mg", 1.0, 0.0505, 0.2397], ["O", 0.6362, 0.2162, 0.5749], ["Al", 0.5726, 0.9177, 0.7666], ["O", 0.3409, 0.744, 0.4358], ["O", 0.1689, 0.8142, 0.8536], ["O", 0.8441, 0.2303, 0.5712], ["O", 0.5677, 0.6739, 0.5244], ["O", 0.5241, 0.6163, 0.9903], ["O", 0.8281, 0.0255, 0.0276], ["O", 0.6877, 0.3144, 0.3349], ["O", 0.2861, 0.4596, 0.1091], ["O", 0.6672, 0.9816, 0.6617], ["Al", 0.4232, 0.1427, 0.8357], ["O", 0.0657, 0.0763, 0.8941], ["Mg", 0.4159, 0.7461, 0.6085], ["O", 0.4908, 0.1298, 0.9809], ["Al", 0.2783, 0.0342, 0.5944], ["Al", 0.4251, 0.9784, 0.9953], ["O", 0.9241, 0.8754, 0.8274], ["O", 0.3685, 0.8318, 0.0164], ["O", 0.0804, 0.8533, 0.5108], ["Al", 0.1892, 0.1391, 0.9631], ["O", 0.1546, 0.1177, 0.2482], ["O", 0.2745, 0.0791, 0.4493], ["O", 0.0439, 0.2752, 0.7105], ["O", 0.4471, 0.9855, 0.8305], ["O", 0.911, 0.3101, 0.9618], ["Mg", 0.2152, 0.2635, 0.7195], ["Al", 0.3542, 0.8061, 0.295], ["Al", 0.2214, 0.7984, 0.5239], ["O", 0.7357, 0.9668, 0.2238], ["Mg", 0.9524, 0.7791, 0.425], ["O", 0.4135, 0.6838, 0.2177], ["Al", 0.0452, 0.3691, 0.9967], ["Al", 0.5451, 0.3859, 0.7751], ["Al", 0.6235, 0.6615, 0.6707], ["O", 0.8822, 0.1756, 0.2327], ["O", 0.407, 0.5947, 0.6954], ["O", 0.4695, 0.2211, 0.4488], ["Mg", 0.4381, 0.6021, 0.3814], ["Al", 0.0656, 0.4565, 0.744], ["O", 0.9451, 0.9659, 0.3799], ["O", 0.5995, 0.5449, 0.7755], ["Al", 0.7694, 0.5132, 0.7717], ["O", 0.3893, 0.2459, 0.2176], ["Mg", 0.2288, 0.2833, 0.1916], ["Mg", 0.2866, 0.3835, 0.948], ["Mg", 0.5063, 0.7588, 0.0887], ["O", 0.9458, 0.6097, 0.447], ["Al", 0.7918, 0.9618, 0.3695], ["Mg", 0.8613, 0.304, 0.3499], ["O", 0.7772, 0.6541, 0.6899], ["O", 0.3931, 0.9542, 0.2549], ["Mg", 0.3985, 0.3556, 0.3586], ["Mg", 0.9706, 0.9594, 0.9801], ["O", 0.0331, 0.4795, 0.097], ["O", 0.2001, 0.4288, 0.649], ["O", 0.7816, 0.8116, 0.4055]]}, "structure_after_r2scan": {"lattice_angstrom": [[11.254, -0.003, 0.177], [-0.003, 11.561, 0.11], [0.177, 0.11, 11.596]], "sites_fractional": [["O", 0.0576, 0.6199, 0.7917], ["Al", 0.5636, 0.9563, 0.2395], ["Al", 0.4474, 0.5845, 0.8483], ["Mg", 0.7153, 0.8948, 0.0167], ["O", 0.6914, 0.6237, 0.316], ["O", 0.2842, 0.04, 0.0339], ["O", 0.3583, 0.1453, 0.6651], ["O", 0.2065, 0.8313, 0.2701], ["Al", 0.75, 0.0921, 0.5937], ["O", 0.1367, 0.402, 0.8633], ["Al", 0.7768, 0.1029, 0.1423], ["O", 0.5316, 0.7708, 0.7295], ["O", 0.3344, 0.4868, 0.4598], ["Mg", 0.7813, 0.7464, 0.2266], ["O", 0.0374, 0.1484, 0.4739], ["O", 0.9199, 0.4714, 0.6962], ["O", 0.1583, 0.6912, 0.0896], ["Mg", 0.9005, 0.7032, 0.8096], ["Al", 0.6785, 0.4722, 0.2757], ["O", 0.301, 0.6427, 0.89], ["O", 0.2231, 0.7155, 0.6403], ["O", 0.9874, 0.3822, 0.4809], ["Mg", 0.6668, 0.1757, 0.897], ["O", 0.7957, 0.577, 0.9029], ["O", 0.1312, 0.0204, 0.6384], ["Al", 0.1935, 0.6925, 0.7835], ["O", 0.7063, 0.3658, 0.7645], ["O", 0.5726, 0.1085, 0.2723], ["Al", 0.0156, 0.9941, 0.5286], ["Al", 0.6431, 0.733, 0.4091], ["Al", 0.0877, 0.7857, 0.191], ["Mg", 0.0921, 0.9433, 0.7811], ["O", 0.537, 0.2284, 0.7772], ["Mg", 0.5286, 0.2025, 0.1251], ["Mg", 0.4451, 0.5287, 0.1361], ["O", 0.5583, 0.9328, 0.0861], ["Al", 0.6219, 0.1945, 0.397], ["Al", 0.9604, 0.5661, 0.3058], ["O", 0.4471, 0.3743, 0.6436], ["Al", 0.2537, 0.7575, 0.9801], ["O", 0.7472, 0.4553, 0.5467], ["O", 0.2103, 0.3128, 0.3599], ["Al", 0.6874, 0.5969, 0.0139], ["Al", 0.4773, 0.2304, 0.6021], ["Mg", 0.3998, 0.1136, 0.3298], ["O", 0.512, 0.4715, 0.2847], ["O", 0.3375, 0.9012, 0.5801], ["Mg", 0.2329, 0.9804, 0.1842], ["O", 0.2903, 0.2128, 0.8669], ["Al", 0.1557, 0.5412, 0.1392], ["O", 0.9548, 0.7177, 0.2513], ["O", 0.6873, 0.478, 0.1134], ["O", 0.6964, 0.2142, 0.0692], ["Al", 0.9909, 0.2556, 0.5719], ["O", 0.8561, 0.4603, 0.2714], ["Al", 0.8945, 0.4976, 0.5447], ["Mg", 0.1589, 0.4542, 0.4343], ["Al", 0.3403, 0.4843, 0.6105], ["Al", 0.7313, 0.3251, 0.6184], ["Al", 0.1649, 0.1713, 0.3872], ["O", 0.7208, 0.0769, 0.442], ["Mg", 0.9446, 0.1894, 0.836], ["O", 0.7975, 0.1109, 0.8007], ["O", 0.4365, 0.4298, 0.8822], ["O", 0.6923, 0.8894, 0.8564], ["O", 0.0521, 0.9213, 0.1293], ["O", 0.1147, 0.5406, 0.2888], ["O", 0.7066, 0.7346, 0.0795], ["O", 0.1524, 0.2624, 0.0421], ["Al", 0.8055, 0.9615, 0.7654], ["Mg", 0.8054, 0.3537, 0.0817], ["O", 0.8795, 0.9919, 0.6162], ["O", 0.5556, 0.8283, 0.3268], ["Mg", 0.9978, 0.0492, 0.2381], ["O", 0.6325, 0.2172, 0.5739], ["Al", 0.5698, 0.9098, 0.7675], ["O", 0.3366, 0.7377, 0.4345], ["O", 0.1703, 0.8208, 0.8683], ["O", 0.8414, 0.2245, 0.5851], ["O", 0.5652, 0.6747, 0.5272], ["O", 0.5279, 0.6156, 0.9879], ["O", 0.8317, 0.0156, 0.0329], ["O", 0.6912, 0.3188, 0.3367], ["O", 0.285, 0.4583, 0.1085], ["O", 0.6582, 0.9878, 0.6665], ["Al", 0.4249, 0.1382, 0.8322], ["O", 0.0715, 0.0735, 0.8972], ["Mg", 0.4098, 0.7436, 0.6109], ["O", 0.4955, 0.1297, 0.9762], ["Al", 0.28, 0.0375, 0.589], ["Al", 0.4298, 0.9799, 0.9981], ["O", 0.9287, 0.8775, 0.8275], ["O", 0.3737, 0.8344, 0.0218], ["O", 0.0787, 0.8515, 0.5034], ["Al", 0.1922, 0.1367, 0.9653], ["O", 0.1534, 0.1191, 0.2479], ["O", 0.2733, 0.0877, 0.4471], ["O", 0.0469, 0.2538, 0.707], ["O", 0.4478, 0.983, 0.8352], ["O", 0.9129, 0.3046, 0.9558], ["Mg", 0.2121, 0.2774, 0.7306], ["Al", 0.3617, 0.8065, 0.2968], ["Al", 0.2241, 0.8081, 0.5224], ["O", 0.7368, 0.9622, 0.2305], ["Mg", 0.9472, 0.7781, 0.43], ["O", 0.4148, 0.6831, 0.2161], ["Al", 0.0467, 0.3652, 0.9879], ["Al", 0.5392, 0.3867, 0.7729], ["Al", 0.6251, 0.664, 0.6676], ["O", 0.88, 0.1754, 0.2262], ["O", 0.3948, 0.589, 0.6978], ["O", 0.4688, 0.2241, 0.4456], ["Mg", 0.4334, 0.5995, 0.3749], ["Al", 0.0696, 0.4751, 0.746], ["O", 0.9435, 0.9664, 0.3803], ["O", 0.5966, 0.5439, 0.766], ["Al", 0.7682, 0.514, 0.7672], ["O", 0.391, 0.2472, 0.2149], ["Mg", 0.2279, 0.2843, 0.1888], ["Mg", 0.2884, 0.3771, 0.9525], ["Mg", 0.512, 0.758, 0.0875], ["O", 0.9472, 0.6085, 0.4545], ["Al", 0.7892, 0.9617, 0.3738], ["Mg", 0.867, 0.3047, 0.342], ["O", 0.7796, 0.6573, 0.6884], ["O", 0.3956, 0.9579, 0.2561], ["Mg", 0.3977, 0.3552, 0.3532], ["Mg", 0.9782, 0.9525, 0.9821], ["O", 0.0333, 0.475, 0.0832], ["O", 0.19, 0.4376, 0.6424], ["O", 0.7748, 0.8138, 0.4131]]}, "run_times": ["r²SCAN and HSE06 on the channel's crystal in our DFT code (4 atoms): 11 s on 16 vCPUs (Intel Xeon).", "melt, quench and vibrations of the glass with PET-MAD, 6 runs (131 atoms): 1,795 to 3,274 s each on 4 vCPUs (AMD EPYC, Intel Xeon).", "r²SCAN relaxation of the glass in our DFT code, 6 runs (131 atoms): 74 to 202 s each on 16 vCPUs (AMD EPYC, Intel Xeon).", "levels of the glass in our DFT code, once with HSE06 and twice with dielectric-dependent PBE0, 6 runs (131 atoms): 227 to 406 s each on 16 vCPUs (AMD EPYC).", "melt and quench of the insulator on the channel with PET-MAD, 10 runs (308 atoms): 915 to 2,084 s each on 16 vCPUs (AMD EPYC, Intel Xeon).", "r²SCAN relaxation of the stack in our DFT code, 10 runs (398 atoms): 268 to 1,074 s each on 16 vCPUs (AMD EPYC, Intel Xeon)."]}